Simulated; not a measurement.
{"formula": "V6PtAs", "space_group": "Pm-3", "property": "altermagnetism and spin splitting", "method": {"name": "r²SCAN", "program": "dft", "known_error": "Its classing of a given order agreed with a second analysis for all 137 antiferromagnets in our tests, so it is as sure as the calculated order and structure."}, "notes": ["The values leave out spin–orbit coupling.", "The remaining notes are on the crystal's structure and ground state.", "r²SCAN can give a metal moments that are too large, or that the real one lacks, and can choose the wrong order."], "caution": "The crystal's structure or ground state is in some doubt; see the notes after the results.", "structure": {"cell": {"a": 4.764}, "sites": [["V", "6f", 0.2517, 0, 0.5], ["Pt", "1a", 0, 0, 0], ["As", "1b", 0.5, 0.5, 0.5]], "relaxed_in": "r²SCAN", "starting_structure": "a calculated one from the Open Quantum Materials Database"}, "values": {"is_altermagnet": false, "largest_spin_moment_within_a_sphere_μB": 0.7}, "ground_state": {"method": "r²SCAN", "program": "dft", "energy_above_hull_meV_per_atom": 46, "magnetic_order": "antiferromagnetic", "kind_of_order_is_decided_in_this_method": false}, "notes_on_the_results": {"notes": ["In the calculated order, spins are opposed in all of the V–V pairs at 2.37 Å and in all at 2.40 Å. The real crystal's pattern can be another.", "It isn't an altermagnet, since a translation takes one spin's atoms to the other's, which makes the two spins' bands the same at every k-point. None of the orders that were searched is one.", "The remaining notes are on the crystal's structure and ground state.", "The magnetic order is undecided, since the lowest states are too close to rank with confidence.", "In its magnetic order, a distortion strains the crystal by up to 0.2%, which is averaged out in the structure that is given."]}}